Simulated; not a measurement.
{"formula": "Ba5Rh2Ag", "space_group": "I4/mcm", "property": "relaxed structure and formation energy", "method": {"name": "r²SCAN", "program": "dft", "known_error": "On alloys and other crystals with few anions or none in our tests, it missed measured formation enthalpies by 0.05 eV per atom and volumes by 1.5% on average. Its competing phases and elements may have used any of our builds. Put on one zero, their energies agreed within 0.13 meV per atom in nine of ten, but about one magnetic run in fifty ended in another state."}, "notes": ["The hull is built from a list of measured and predicted phases of these elements, in the same method. Most of those were relaxed by a learned potential and then loosely by DFT, which in a few left the potential's cell as it was.", "In our tests the cohesive energies of 22 transition metals missed by 0.4 eV per atom on average, and a compound carries its elements' errors in proportion.", "The states at the Fermi level are averaged over about 0.1 eV.", "A label such as Ba1 counts that element's sites, in the structure's order.", "The formation energy is relative to bcc Ba, fcc Rh and fcc Ag.", "Our list of phases has no other structure of this formula, so none was compared."], "values": {"formation_energy_eV_per_atom": -0.223, "energy_above_hull_meV_per_atom": 13, "cohesive_energy_eV_per_atom": 3.22, "band_gap_eV": 0.0, "states_at_fermi_level_per_eV_per_atom": 0.81, "unenhanced_sommerfeld_coefficient_mJ_per_K2_per_mol_of_atoms": 1.91, "density_g_per_cm3": 5.87, "volume_Å3_per_atom": 35.38, "magnetic_order": "none", "dimensions_of_bonding": 3, "is_polar": false, "nearest_neighbours_Å": {"Ba–Rh": 3.16, "Ba–Ag": 3.7}, "neighbours": {"Ba1": "4 Rh at 3.32 Å, 8 Ba at 3.77 Å and 2 Ag at 3.90 Å", "Ba2": "3 Rh (1 at 3.16 and 2 at 3.24 Å), 2 Ag at 3.70 Å and 4 Ba (2 at 3.77, 1 at 3.94 and 1 at 4.02 Å)", "Rh": "8 Ba (2 at 3.16, 4 at 3.24 and 2 at 3.32 Å) and 1 Rh at 3.22 Å", "Ag": "10 Ba (8 at 3.70 and 2 at 3.90 Å)"}, "lowest_mixture_of_other_formulas": [{"formula": "Ba3Rh", "space_group": "C2/m", "share_of_atoms": 0.625, "formation_energy_eV_per_atom": -0.224, "structure_is_by_analogy": true}, {"formula": "BaAg2", "space_group": "P6/mmm", "share_of_atoms": 0.188, "formation_energy_eV_per_atom": -0.291, "structure_is_from": "the Materials Project"}, {"formula": "BaRh", "space_group": "R-3m", "share_of_atoms": 0.188, "formation_energy_eV_per_atom": -0.223, "structure_is_from": "Alexandria"}], "energy_above_that_mixture_meV_per_atom": 13}, "structure": {"cell": {"a": 8.514, "c": 15.618}, "sites": [["Ba", "4c", 0, 0, 0], ["Ba", "16l", 0.1638, 0.6638, 0.1287], ["Rh", "8h", 0.3663, 0.8663, 0], ["Ag", "4a", 0, 0, 0.25]], "relaxed_in": "r²SCAN", "before_relaxation": {"source": "a calculated one from the Alexandria database", "space_group": "I4/mcm", "cell": {"a": 8.642, "c": 15.605}, "sites": [["Ba", "4c", 0, 0, 0], ["Ba", "16l", 0.1634, 0.6634, 0.1312], ["Rh", "8h", 0.3692, 0.8692, 0], ["Ag", "4a", 0, 0, 0.25]]}}, "notes_on_the_results": {"notes": ["DFT reaches this structure both by itself and after a learned potential has taken the relaxation's first steps. No distortion of lower symmetry was looked for, except any that an order of spins or orbitals brings, so the crystal may be unstable against one.", "The BaAg₂ in the mixture lies 7 meV per atom below a measured form, which is in space group Imma (COD 2009180).", "No lower state came from starting with parallel spins."]}, "run_times": {"relaxation_and_ground_state": ["The learned potential PET-MAD, first guess at the structure, which DFT may not use (16 atoms): 12 s on 4 vCPUs (Intel Xeon).", "r²SCAN single point, 3 runs (16 atoms): from 12 s (75 k-points, light settings) to 36 s (16 k-points, spin-polarised) on 4 vCPUs (AMD EPYC), summing to 70 s.", "r²SCAN single point, 2 runs (16 atoms, 75 k-points, spin-polarised, light settings): 9 to 17 s each on 16 vCPUs (AMD EPYC).", "r²SCAN relaxation, 5 runs (16 atoms): from 6 s (32 k-points, 3 steps) to 39 s (75 k-points, spin-polarised, 8 steps) on 16 vCPUs (AMD EPYC), summing to 1.8 min.", "r²SCAN single point with band energies (16 atoms, 75 k-points, bands at 61 k-points): 20 s on 16 vCPUs (AMD EPYC).", "Together these used 46 vCPU-minutes."]}}